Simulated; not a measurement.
{"formula": "Ca2Ir5B4", "space_group": "Fmmm", "property": "relaxed structure and formation energy", "method": {"name": "r²SCAN", "program": "our DFT code", "known_error": "On alloys and other crystals with few anions or none in our tests, it missed measured formation enthalpies by 0.05 eV per atom and volumes by 1.5% on average. Its competing phases and elements may have used any of our builds. Put on one zero, their energies agreed within 0.13 meV per atom in nine of ten, but about one magnetic run in fifty ended in another state."}, "notes": ["A learned potential took the relaxation's first steps, and DFT finished it. No distortion of lower symmetry was looked for, except any that an order of spins or orbitals brings, so the crystal may be unstable against one.", "The values with spin–orbit coupling rest on a further run, with no atom moved. All the others leave it out. In our tests on six compounds, our DFT code and VASP differed by 0.01 eV per atom on average in the coupling's effect on the formation energy.", "The hull is built from a list of measured and predicted phases of these elements, in the same method. Most of those were relaxed by a learned potential and then loosely by DFT, which in a few left the potential's cell as it was.", "In our tests the cohesive energies of 22 transition metals missed by 0.4 eV per atom on average, and a compound carries its elements' errors in proportion.", "The states at the Fermi level are averaged over about 0.1 eV.", "A label such as Ir1 counts that element's sites, in the structure's order.", "The formation energy is relative to fcc Ca, fcc Ir and α-rhombohedral B.", "Our list of phases has no other structure of this formula, so none was compared."], "structure": {"cell": {"a": 5.499, "b": 9.816, "c": 11.273}, "sites": [["Ca", "8i", 0, 0, 0.3597], ["Ir", "4a", 0, 0, 0], ["Ir", "8e", 0.25, 0.25, 0], ["Ir", "8f", 0.25, 0.25, 0.25], ["B", "16m", 0, 0.1586, 0.1319]], "relaxed_in": "r²SCAN", "before_relaxation": {"source": "a calculated one, made by putting other elements into a structure from the Materials Project or the Crystallography Open Database and relaxing it with the learned potential PET-OMat", "space_group": "Fmmm", "cell": {"a": 5.543, "b": 9.908, "c": 11.307}, "sites": [["Ca", "8i", 0, 0, 0.3604], ["Ir", "4a", 0, 0, 0], ["Ir", "8e", 0.25, 0.25, 0], ["Ir", "8f", 0.25, 0.25, 0.25], ["B", "16m", 0, 0.1605, 0.1306]]}}, "values": {"formation_energy_eV_per_atom": -0.709, "energy_above_hull_meV_per_atom": 10, "cohesive_energy_eV_per_atom": 6.58, "band_gap_eV": 0.0, "states_at_fermi_level_per_eV_per_atom": 0.36, "unenhanced_sommerfeld_coefficient_mJ_per_K2_per_mol_of_atoms": 0.85, "density_g_per_cm3": 11.84, "volume_Å3_per_atom": 13.83, "magnetic_order": "none", "formation_energy_with_spin_orbit_eV_per_atom": -0.692, "band_gap_with_spin_orbit_eV": 0.0, "states_at_fermi_level_with_spin_orbit_per_eV_per_atom": 0.36, "dimensions_of_bonding": 3, "is_polar": false, "nearest_neighbours_Å": {"Ir–B": 2.11, "Ca–B": 3.0}, "neighbours": {"Ca": "6 B (2 at 3.00 and 4 at 3.16 Å), 10 Ir (4 at 3.07, 2 at 3.17 and 4 at 3.23 Å) and 1 Ca at 3.16 Å [2 more B at 3.35 Å]", "Ir1": "4 B at 2.15 Å, 4 Ir at 2.81 Å and 4 Ca at 3.17 Å", "Ir2": "4 B at 2.21 Å, 6 Ir (2 at 2.75, 2 at 2.81 and 2 at 2.82 Å) and 4 Ca at 3.23 Å", "Ir3": "4 B at 2.11 Å, 4 Ir (2 at 2.75 and 2 at 2.82 Å) and 4 Ca at 3.07 Å", "B": "5 Ir (2 at 2.11, 1 at 2.15 and 2 at 2.21 Å) and 3 Ca (1 at 3.00 and 2 at 3.16 Å)"}, "lowest_mixture_of_other_formulas": [{"formula": "Ca3Ir8B6", "space_group": "Fmmm", "share_of_atoms": 0.773, "formation_energy_eV_per_atom": -0.702, "structure_is_by_analogy": true}, {"formula": "CaIr2B2", "space_group": "Fddd", "share_of_atoms": 0.227, "formation_energy_eV_per_atom": -0.779, "structure_is_from": "the Materials Project"}], "energy_above_that_mixture_meV_per_atom": 10}, "notes_on_the_results": {"notes": ["The relaxed crystal is itself among the listed phases, one built by analogy with a form of Ca₂Rh₅B₄.", "No lower state came from starting with parallel spins."]}, "run_times": {"relaxation_and_ground_state": ["The learned potential PET-MAD, first guess at the structure, which DFT may not use (11 atoms): 15 s on 4 vCPUs (AMD EPYC).", "Our DFT code, r²SCAN single point, 4 runs (11 atoms): from 9 s (4×4×4 k-mesh, spin-polarised) to 18 s (240 k-points, spin-polarised, light settings) on 4 vCPUs (AMD EPYC), summing to 50 s.", "Our DFT code, r²SCAN single point (11 atoms, 9×9×9 k-mesh): 13 s on 16 vCPUs (AMD EPYC).", "Our DFT code, r²SCAN relaxation (11 atoms, 256 k-points, 6 steps): 9 s on 16 vCPUs (AMD EPYC).", "Our DFT code, r²SCAN single point with band energies (11 atoms, 7×7×7 k-mesh, bands at 258 k-points): 10 s on 16 vCPUs (AMD EPYC).", "Our DFT code, r²SCAN single point with density of states (11 atoms, 162 k-points, 1,296-point k-mesh for the density of states): 11 s on 16 vCPUs (AMD EPYC).", "Our DFT code, r²SCAN+SOC single point with density of states (11 atoms, 162 k-points, 1,296-point k-mesh for the density of states): 29 s on 16 vCPUs (AMD EPYC).", "Together these used 24 vCPU-minutes."]}}